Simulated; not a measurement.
{"formula": "Mg5AlSn4", "space_group": "P4/mmm", "property": "plasma frequency and Fermi velocity", "method": {"name": "r²SCAN", "program": "The DFT code and BoltzTraP2 26.3.1", "known_error": "In our tests on 28 metals, its plasma frequencies missed the measured ones by 13% in the median and were mostly too high, most of all in the magnets Fe and FeSn, at 1.7 and 2.6 times the measured."}, "notes": ["BoltzTraP2 interpolated the bands from 4205 irreducible k-points. The sums over the Fermi surface are at 300 K, without spin–orbit coupling. The plasma frequency is Drude's, unscreened. All electrons are taken to have one mean free path λ, which isn't calculated. Correlations that make electrons heavier are left out.", "The remaining notes are on the crystal's structure and ground state.", "r²SCAN puts grey tin, the reference for Sn, about 0.1 eV per atom too far below white tin, the metal (against the real difference in Mehl et al., arXiv:2010.07168). So a metal's formation energy can be about 0.1 eV too high for each Sn atom, as our fit to measured intermetallics also finds, with a wide scatter. That changes its energy above the hull only where elemental Sn is a competing phase."], "caution": "The crystal's structure or ground state is in some doubt; see the notes after the results.", "structure": {"cell": {"a": 3.247, "c": 21.371}, "sites": [["Mg", "1a", 0, 0, 0], ["Mg", "2g", 0, 0, 0.2044], ["Mg", "2g", 0, 0, 0.4098], ["Al", "1d", 0.5, 0.5, 0.5], ["Sn", "2h", 0.5, 0.5, 0.1019], ["Sn", "2h", 0.5, 0.5, 0.3057]], "relaxed_in": "r²SCAN", "starting_structure": "a calculated one from the Alexandria database"}, "values": {"plasma_frequency_eV": 8.53, "rms_fermi_velocity_1e5_m_per_s": 13.1, "resistivity_times_mean_free_path_1e-16_ohm_m2": 9.4, "lowest_plasma_frequency_eV": 6.01, "highest_plasma_frequency_eV": 9.54, "resistivity_times_mean_free_path_along_best_axis_1e-16_ohm_m2": 7.88, "resistivity_times_mean_free_path_along_worst_axis_1e-16_ohm_m2": 15.3}, "ground_state": {"method": "r²SCAN", "program": "dft", "energy_above_hull_meV_per_atom": 148, "magnetic_order": "none"}, "notes_on_the_results": {"notes": ["The plasma frequency is 9.54 eV in the ab plane and 6.01 along c, with a root mean square of 8.53. On their own k-mesh, these sums have 0.37 states per eV and atom at the Fermi level.", "The resistivity times λ is 7.88 × 10⁻¹⁶ Ω m² in the ab plane and 15.3 along c, with a harmonic mean of 9.40.", "The remaining notes are on the crystal's structure and ground state.", "The crystal's relaxation moved far from the starting structure."]}, "run_times": {"this_property": ["r²SCAN single point with band energies (10 atoms, 196 k-points, bands at 56 k-points): 20 s on 4 vCPUs (Intel Xeon).", "r²SCAN single point with band energies, 11 runs (10 atoms, 196 k-points): from 9 s (bands at 108 k-points) to 31 s (bands at 1,530 k-points) on 16 vCPUs, summing to 3.2 min.", "BoltzTraP2, band interpolation and Boltzmann transport, 5 runs (10 atoms): from 14 s (9 bands, 56 irreducible k-points) to 32 s (10 bands, 1,530 irreducible k-points) on 4 vCPUs (AMD EPYC), summing to 1.7 min.", "BoltzTraP2, band interpolation and Boltzmann transport (10 atoms, 10 bands, 4,205 irreducible k-points): 1.7 min on 32 vCPUs (AMD EPYC).", "Together these used 1.9 vCPU-hours."]}}